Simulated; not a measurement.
{"formula": "RbNaHfCl6", "space_group": "P-31c", "property": "relaxed structure and formation energy", "method": {"name": "r²SCAN+rVV10", "program": "dft"}, "notes": ["A learned potential took the relaxation's first steps, and DFT finished it. No distortion of lower symmetry was looked for, except any that an order of spins or orbitals brings, so the crystal may be unstable against one.", "The values with spin–orbit coupling rest on a further run, with no atom moved. All the others leave it out.", "The hull is built from a list of measured and predicted phases of these elements, in the same method. Most of those were relaxed by a learned potential and then loosely by DFT, which in a few left the potential's cell as it was.", "In our tests the cohesive energies of 22 transition metals missed by 0.4 eV per atom on average, and a compound carries its elements' errors in proportion.", "The formation energy is relative to bcc Rb, bcc Na, hcp Hf and Cl₂ molecules.", "Our list of phases has no other structure of this formula, so none was compared.", "The gap of a halide in r²SCAN+rVV10 is typically 25 to 35% too narrow, by our tests."], "structure": {"cell": {"a": 6.89, "c": 13.55}, "sites": [["Rb", "2b", 0, 0, 0], ["Na", "2c", "1/3", "2/3", 0.25], ["Hf", "2d", "2/3", "1/3", 0.25], ["Cl", "12i", 0.033, 0.3882, 0.6444]], "relaxed_in": "r²SCAN+rVV10", "before_relaxation": {"source": "a calculated one from the Alexandria database", "space_group": "P-31c", "cell": {"a": 7.054, "c": 14.035}, "sites": [["Rb", "2b", 0, 0, 0], ["Na", "2c", "1/3", "2/3", 0.25], ["Hf", "2d", "2/3", "1/3", 0.25], ["Cl", "12i", 0.0394, 0.3914, 0.648]]}}, "values": {"formation_energy_eV_per_atom": -2.241, "energy_above_hull_meV_per_atom": 38, "cohesive_energy_eV_per_atom": 4.08, "band_gap_eV": 4.85, "gap_is_direct": false, "least_direct_gap_eV": 4.87, "density_g_per_cm3": 2.98, "volume_Å3_per_atom": 30.95, "magnetic_order": "none", "formation_energy_with_spin_orbit_eV_per_atom": -2.239, "band_gap_with_spin_orbit_eV": 4.77, "least_direct_gap_with_spin_orbit_eV": 4.77, "dimensions_of_bonding": 3, "is_polar": false, "nearest_neighbours_Å": {"Hf–Cl": 2.46, "Na–Cl": 2.76, "Rb–Cl": 3.23}, "neighbours": {"Rb": "6 Cl at 3.23 Å [RbCl₆ octahedron]", "Na": "6 Cl at 2.76 Å [NaCl₆ octahedron, angles 75 to 96°]", "Hf": "6 Cl at 2.46 Å [HfCl₆ octahedron, angles 86 to 95°]", "Cl": "1 Hf at 2.46 Å, 1 Na at 2.76 Å and 1 Rb at 3.23 Å"}, "shortest_distances_of_other_pairs_Å": {"Na–Hf": 3.98}, "lowest_mixture_of_other_formulas": [{"formula": "Na2HfCl6", "space_group": "P2_1/c", "share_of_atoms": 0.5, "formation_energy_eV_per_atom": -2.196, "structure_is_from": "OQMD"}, {"formula": "Rb2HfCl6", "space_group": "Fm-3m", "share_of_atoms": 0.5, "formation_energy_eV_per_atom": -2.362, "structure_is_by_analogy": true}], "energy_above_that_mixture_meV_per_atom": 38}, "notes_on_the_results": {"notes": ["Through its 6 Cl, Na shares edges with 3 Hf. Through its 6 Cl, Hf shares edges with 3 Na. That count leaves out Rb.", "No moments survive from a start with parallel spins.", "The band gap is indirect, from a point near k = (0.21, 0.21, 0.32) to Γ. The least direct gap lies at Γ. Here k is in the reciprocal axes of the conventional cell."], "on_the_method": {"known_error": "On compounds with a large volume per atom in our tests, it missed measured formation enthalpies by 0.06 eV per atom and volumes by 1.7% on average. Its competing phases and elements may have used any of our builds. Put on one zero, their energies agreed within 0.13 meV per atom in nine of ten, but about one magnetic run in fifty ended in another state."}}, "run_times": {"relaxation_and_ground_state": ["The learned potential PET-MAD, first guess at the structure, which DFT may not use (18 atoms): 12 s on 4 vCPUs (AMD EPYC).", "r²SCAN+rVV10 single point (18 atoms, 32 k-points, spin-polarised): 10 s on 16 vCPUs (AMD EPYC).", "r²SCAN+rVV10 single point, 2 runs (18 atoms): 11 s (12 k-points) and 17 s (75 k-points) on 4 vCPUs (Intel Xeon).", "r²SCAN+rVV10 relaxation (18 atoms, 32 k-points, 6 steps): 13 s on 16 vCPUs (Intel Xeon).", "r²SCAN+rVV10 single point with band energies, 3 runs (18 atoms, 32 k-points): from 7 s (bands at 29 k-points) to 10 s (bands at 23 k-points) on 16 vCPUs (AMD EPYC), summing to 24 s.", "r²SCAN+rVV10+SOC single point with band energies (18 atoms, 12 k-points, bands at 10 k-points): 12 s on 16 vCPUs (AMD EPYC).", "Together these used 18 vCPU-minutes."]}}